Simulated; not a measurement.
{"formula": "AgIn3Se5", "space_group": "P1", "property": "large polarons", "method": {"name": "r²SCAN+rVV10, by Fröhlich's model and Feynman's solution of it, from the band masses, the Born charges and the vibrations at Γ, with the response to a field in r²SCAN", "program": "dft", "known_error": "In our tests on six simple semiconductors and halides, the electrons' coupling lay within 20% of the value that follows from measurements in five (listed by Devreese, arXiv:cond-mat/0004497) and was half of it in CuCl (whose measured phonon we took from memory), and holes, edges of d or f bands and compounds of Pb, Bi or Po weren't tested."}, "notes": ["Spin–orbit coupling is left out. Where an edge is made of the levels of In or Se, other than s levels, it can change that carrier's mass severalfold, and the other values change with the mass.", "Masses are in electron masses, at the polar phonons' energy from each band edge, and α is the Fröhlich coupling. The model leaves out short-range forces, which can trap a carrier whatever its α.", "The remaining notes are on the crystal's structure and ground state.", "r²SCAN+rVV10 puts Cu's and Ag's filled d levels too high, so such a compound's gap is typically 0.6 to 1.1 eV too narrow, and can close."], "caution": "Some of these results are doubtful; see the notes after them.", "values": {"electron_frohlich_coupling": 0.354, "electron_polaron_binding_meV": 7.9, "electron_polaron_mass_m_e": 0.12, "hole_frohlich_coupling": 0.804, "hole_polaron_binding_meV": 18, "hole_polaron_mass_m_e": 0.58, "mean_longitudinal_polar_phonon_meV": 22}, "structure": {"cell": {"a": 5.833, "b": 7.163, "c": 7.208, "alpha": 80.8, "beta": 66.04, "gamma": 66.03}, "sites": [["Ag", "1a", 0, 0, 0], ["In", "1a", 0.3984, 0.7922, 0.3633], ["In", "1a", 0.5587, 0.1981, 0.5701], ["In", "1a", 0.7773, 0.5779, 0.789], ["Se", "1a", 0.1489, 0.3124, 0.9047], ["Se", "1a", 0.324, 0.6545, 0.0926], ["Se", "1a", 0.4916, 0.1216, 0.2652], ["Se", "1a", 0.7741, 0.4806, 0.4541], ["Se", "1a", 0.9285, 0.8963, 0.6819]], "relaxed_in": "r²SCAN+rVV10", "starting_structure": "a guess, made by putting other elements into another crystal's structure, and relaxing or resizing it with learned potentials"}, "ground_state": {"method": "r²SCAN+rVV10", "program": "dft", "energy_above_hull_meV_per_atom": 1, "magnetic_order": "none"}, "notes_on_the_results": {"notes": ["ε∞ is 7.53 and ε₀ is 10.9, and 1/ε∞ − 1/ε₀, as a mean over directions, is 0.0411. The longitudinal polar modes that screen most lie between 10 and 30 meV. One mean stands for them only roughly.", "Electrons, at Γ: the conductivity mass is 0.12, and α uses ⟨√m⟩² = 0.11. Summed over the polar modes, α is 0.35, and with a mean phonon of 22 meV the length √(ħ/2mω) is 38.8 Å. The polaron is bound by 7.9 meV, and its mass is 0.12.", "Holes, at Γ: the conductivity mass is 0.46, and α uses ⟨√m⟩² = 0.61. Summed over the polar modes, α is 0.80, and with a mean phonon of 22 meV the length √(ħ/2mω) is 16.7 Å. The polaron is bound by 18.2 meV, and its mass is 0.58. With the band's anisotropy, the coupling adds to the polaron's mass, to first order, as α = 1.27 would in a round band. By direction and band, the masses run from about 0.10 to 4.2 or more, so one mass stands for them only roughly.", "Each band within 0.12 eV of an edge is calculated out to 0.4 Å⁻¹ from it, and interpolated smoothly between the calculated directions. The conductivity mass is from the carriers' mean squared speed in those bands, by Boltzmann's weights. Their kT is set to two fifths of the phonons' energy, so that a parabolic band's current would be carried at that energy.", "For the coupling and the range of masses, a band is taken as a parabola in each direction, which understates α and the polaron's mass where it flattens further out. Where it doesn't reach the phonons' energy, the parabola is fitted where it comes nearest to that, and is rough. In the coupling, a split-off band counts by its Boltzmann factor at 300 K, or is left out if it's over 0.04 eV away and flat in some direction. A polaron's mass is the conductivity mass times the factor that Feynman's whole solution gives for the ellipsoid that best fits its band.", "With so narrow a calculated gap, ε∞ and a light band's mass can be far off, and the polarons' values with them."]}, "run_times": {"this_property": ["r²SCAN+rVV10 finite-difference Γ-point phonons with their ground state (9 atoms, 120 k-points): 4.9 min on 16 vCPUs (AMD EPYC).", "r²SCAN DFPT permittivity and Born charges with their ground state (9 atoms, 120 k-points, further k-points of its own for the field's response): 1.9 min on 16 vCPUs (AMD EPYC).", "r²SCAN+rVV10 single point with band energies (9 atoms, 120 k-points, bands at 189 k-points): 45 s on 16 vCPUs (Intel Xeon).", "Together these used 2.0 vCPU-hours."]}}